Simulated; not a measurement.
{"subject": "A step of wet etching: the Ge–O bond of GeH₂(SiH₃)–OH, attacked in water by HF, with 3 further water molecules", "context": "The cluster is a free molecule that stands for one site of SiGe, with no lattice to hold it. The etchant is met in dilute HF. Clusters and etchants are crossed systematically, so this needn't be a workable etch, and one step's rate isn't a film's etch rate.", "cluster_smiles": "[SiH3][GeH2:1][OH:2]", "etchant_smiles": "[FH:3]", "numbered_atoms": "1 is the centre, 2 leaves it, and 3 or an atom like it attacks. Protons on N, O, S and halogens are free to move, so the names are of the starting forms.", "total_charge": 0, "method": {"search": "A learned potential (OrbMol-v2), with a correction for the solvent that we fitted to DFT, searched at random for the complexes, intermediates and saddles, with protons passing directly or by way of the other molecules. It kept only paths on which the named etchant breaks the named bond, though a water may bind the centre too, and which leave the cluster's other bonds whole. So an attack by another of the molecules, on another bond or on a capping group may be faster. Most of that search ran on a quicker network that we taught to copy the potential, which then refined the lowest. All structures are closed shells, so no path by way of radicals, or of the solid's own electrons and holes, was searched.", "structures_and_vibrations": "B3LYP-D4 in PySCF, in a C-PCM continuum of water with SMD's radii (but at least 2 Å for metals), then converged the lowest candidates, followed each saddle downhill to both its ends by relaxations in short steps, and gave the vibrations, by differences of its forces. Its basis is def2-SVP on H to F, and def2-TZVP on heavier atoms without the main groups' f functions, with diffuse functions on N, chalcogens and halogens. Every structure, vibration and energy here is from DFT or beyond. ", "energies": "Final energies are single points by PySCF, in the def2-TZVPD basis with density fitting, in SMD's continuum of water at 25 °C, with SMD18's radii for Br and I and at least 2 Å for each metal. Elements past Kr have def2's scalar-relativistic core potentials, and there is no other relativity, no spin–orbit coupling and no counterpoise correction. The second continuum is C-PCM, with 1.2 times the van der Waals radii (1.32 Å for H, and at least 2.4 Å for metals) and no surface tensions. The values in a vacuum are on the same structures. There most ions with two or more negative charges don't bind their last electrons, which only the basis holds in. CCSD(T) is a composite estimate of its basis limit in a vacuum, with ωB97M-V's solvation energy added: Hartree–Fock in quadruple zeta, MP2's correlation extrapolated from triple and quadruple zeta (both by PySCF), and Psi4's DLPNO-CCSD(T) less its local MP2 in triple zeta, with its normal cut-offs, but for a tight one on pairs and looser ones on triples. The bases are jun-cc-pV(n+d)Z for H, B to F and Al to Cl, cc-pwCVnZ for the d block, and aug-cc-pwCVnZ less its highest diffuse shell for the heavier p block, with core potentials from Cu on. The d block's outer cores and the heavier p block's d shells are correlated, and other cores are frozen. On 14 small reactions of ours, the local approximation was 0.014 eV (0.6% of their mean size) from canonical CCSD(T) on average, and at most 0.04 eV (3%), and bound every complex a little too weakly.", "charges_and_bond_orders": "Charges, Wiberg's bond orders (both in intrinsic atomic orbitals) and frontier levels are ωB97M-V's in SMD. Atoms are numbered by their lines in that point's own structure, and angles are in degrees.", "free_energies": "A free energy adds to each method's energy the zero-point and thermal terms of a rigid rotor and harmonic oscillator, with Grimme's free-rotor entropy for soft modes, at 1 mol/L. Each state is the lowest arrangement that was found for it, with no symmetry number or entropy of conformers, so values are for one bond. Changes of conformer and of hydrogen bonds, the moves of protons away from an intermediate's centre or within the reactants' and products' complexes, and a metal's uptake of water are all taken to be fast.", "barriers_and_rates": "The barrier is the largest rise in free energy along the path, from the separate reactants, their complex, or any intermediate that is reached before that rise's top. B3LYP-D4, with estimated thermal terms, judges which minima off the path are so reached. But where such a minimum seemed deep enough to raise the barrier, and its way in lay within about 30 kJ/mol of that top, ωB97M-V at 25 °C settles it for all methods. Every method's barrier is along the path that is lowest by ωB97M-V, which needn't be its own lowest. Rates are Eyring's, with no tunnelling or recrossing. The continuum is that of pure water at 25 °C at every temperature, which is a rough stand-in for a hot or concentrated bath, and its own entropy is counted in the energy. Bringing molecules together costs a gas's entropy here, so a barrier from the separate reactants probably grows too fast with temperature, by roughly 15 kJ/mol in 100 K, and these rates give no reliable activation energy."}, "known_errors": "These calculations missed their check against measurements, in every method. On 31 measured rates of molecules in water, ωB97M-V's barriers are 13 kJ/mol (17%) off on average, which is over a hundredfold in rate. It orders 49 of 53 clearly different pairs of molecules' rates rightly, but its differences are about as far off as the measured ones are large. Against 19 etch rates of Si, Ge and their compounds, each taken as one site's barrier, it's 27 kJ/mol (30%) off, and orders only 16 of 21 clear pairs rightly, so it doesn't predict selectivities. Its 22 activation energies are 30 kJ/mol (51%) too low on average. No molecule tested an oxidation, fluoride's attack on Si, or any bond of Si or Ge but Si–O, and nothing tested HfO₂, ZrO₂, a low-k film or any III–V compound but AlN. In our own tests, three new searches in place of the one, with an earlier and less thorough way of following them up, moved 102 barriers by 4 kJ/mol (6%) on average, 13 of them by over 10, and by at most 26. Converging and vibrating the structures again in a triple-zeta basis on every atom moved 21 smaller cases' barriers by 1.2 kJ/mol (1.4%) on average, and by at most 4. The forces leave out the grid's response. Adding it, on a finer grid, moved 34 structures' free energies by 0.3 kJ/mol on average (0.4% of a typical barrier), and by at most 3.", "separate_reactants": {"about": "The zero of every level is the cluster alone at 1 mol/L, and the etchant together with its waters at 1 mol/L, each in the continuum.", "cluster": {"centre": "Ge2", "centre's_charge": 0.67, "centre's_neighbours": [{"atoms": "Ge2–O1", "group": "OH, which leaves", "length_ang": 1.836, "bond_order": 0.74, "charge": -0.9, "hydrogen_bonds_accepted": 0}, {"atoms": "Ge2–Si3", "group": "SiH₃", "length_ang": 2.39, "bond_order": 0.98, "charge": 0.43, "angle_from_the_leaving_atom": 104}, {"atoms": "Ge2–H5", "group": "H", "length_ang": 1.544, "bond_order": 0.93, "charge": -0.11, "angle_from_the_leaving_atom": 107}, {"atoms": "Ge2–H6", "group": "H", "length_ang": 1.544, "bond_order": 0.93, "charge": -0.11, "angle_from_the_leaving_atom": 107}], "highest_filled_eV": -10.157, "lowest_empty_eV": 1.017}, "etchant_with_its_waters": {"molecules": "HF + 3 H₂O", "highest_filled_eV": -11.694}}, "mechanism": "associative: the centre takes a new group, and the bond breaks afterwards", "lowest_path_found": [{"point": "the reactants' complex", "molecules": "GeSiH₆O + HF + 3 H₂O", "free_energy_at_25_C_kJ_per_mol": {"ωB97M-V": 19.4, "PBE0-D3(BJ)": 14.1, "r²SCAN-D4": 14.7, "LC-ωPBE-D3(BJ)": 18.0, "CCSD(T)": 22.0, "ωB97M-V in C-PCM": 19.0}, "energy_without_thermal_terms_by_ωB97M-V_kJ_per_mol": -30.5, "centre": "Ge2", "centre's_charge": 0.66, "centre's_neighbours": [{"atoms": "Ge2–O3", "group": "OH, which leaves", "length_ang": 1.857, "bond_order": 0.68, "charge": -0.79, "hydrogen_bonds_accepted": 1}, {"atoms": "Ge2–Si1", "group": "SiH₃", "length_ang": 2.396, "bond_order": 0.97, "charge": 0.42, "angle_from_the_leaving_atom": 108}, {"atoms": "Ge2–H11", "group": "H", "length_ang": 1.536, "bond_order": 0.96, "charge": -0.08, "angle_from_the_leaving_atom": 102}, {"atoms": "Ge2–H12", "group": "H", "length_ang": 1.539, "bond_order": 0.95, "charge": -0.09, "angle_from_the_leaving_atom": 105}]}, {"point": "saddle 1", "what": "Between the two ends of its descents, Ge2–F4 forms, H16 moves from O5 to O7, H17 moves from F4 to O6, H18 moves from O6 to O5 and H19 moves from O7 to O3.", "unstable_mode_per_cm": "445i", "that_mode_mostly_changes": ["O7–H16", "O5–H16"], "free_energy_at_25_C_kJ_per_mol": {"ωB97M-V": 61.6, "PBE0-D3(BJ)": 58.7, "r²SCAN-D4": 48.7, "LC-ωPBE-D3(BJ)": 59.9, "CCSD(T)": 81.9, "ωB97M-V in C-PCM": 67.7}, "energy_without_thermal_terms_by_ωB97M-V_kJ_per_mol": 11.0, "centre": "Ge2", "centre's_charge": 0.66, "centre's_neighbours": [{"atoms": "Ge2–O3", "group": "OH, which leaves", "length_ang": 1.967, "bond_order": 0.52, "charge": -0.88, "hydrogen_bonds_accepted": 1}, {"atoms": "Ge2–Si1", "group": "SiH₃", "length_ang": 2.386, "bond_order": 0.97, "charge": 0.41, "angle_from_the_leaving_atom": 99}, {"atoms": "Ge2–F4", "group": "F", "length_ang": 2.182, "bond_order": 0.25, "charge": -0.7, "hydrogen_bonds_accepted": 1, "angle_from_the_leaving_atom": 171}, {"atoms": "Ge2–H11", "group": "H", "length_ang": 1.532, "bond_order": 0.94, "charge": -0.11, "angle_from_the_leaving_atom": 90}, {"atoms": "Ge2–H12", "group": "H", "length_ang": 1.539, "bond_order": 0.94, "charge": -0.1, "angle_from_the_leaving_atom": 99}], "other_changing_bonds": [{"atoms": "O3–H19", "length_ang": 1.527, "bond_order": 0.2}, {"atoms": "O5–H16", "length_ang": 1.152, "bond_order": 0.48}, {"atoms": "O5–H18", "length_ang": 1.031, "bond_order": 0.65}, {"atoms": "O6–H18", "length_ang": 1.544, "bond_order": 0.19}, {"atoms": "O7–H16", "length_ang": 1.281, "bond_order": 0.36}, {"atoms": "O7–H19", "length_ang": 1.034, "bond_order": 0.64}], "other_imaginary_modes_counted_as_real_per_cm": ["3i"]}, {"point": "intermediate 1", "what": "an adduct", "molecules": "GeSiH₇OF + 3 H₂O", "free_energy_at_25_C_kJ_per_mol": {"ωB97M-V": 7.6, "PBE0-D3(BJ)": 16.0, "r²SCAN-D4": 11.6, "LC-ωPBE-D3(BJ)": 13.2, "CCSD(T)": 16.4, "ωB97M-V in C-PCM": 5.2}, "energy_without_thermal_terms_by_ωB97M-V_kJ_per_mol": -48.8, "centre": "Ge2", "centre's_charge": 0.67, "centre's_neighbours": [{"atoms": "Ge2–O3", "group": "OH₂, which leaves", "length_ang": 2.433, "bond_order": 0.2, "charge": -0.75, "hydrogen_bonds_accepted": 0}, {"atoms": "Ge2–Si1", "group": "SiH₃", "length_ang": 2.389, "bond_order": 0.98, "charge": 0.43, "angle_from_the_leaving_atom": 83}, {"atoms": "Ge2–F4", "group": "F", "length_ang": 1.901, "bond_order": 0.46, "charge": -0.63, "hydrogen_bonds_accepted": 1, "angle_from_the_leaving_atom": 178}, {"atoms": "Ge2–H11", "group": "H", "length_ang": 1.531, "bond_order": 0.94, "charge": -0.09, "angle_from_the_leaving_atom": 82}, {"atoms": "Ge2–H12", "group": "H", "length_ang": 1.534, "bond_order": 0.95, "charge": -0.09, "angle_from_the_leaving_atom": 84}]}, {"point": "held point 1", "what": "No lower saddle was found for this part, in which Ge2–O3 breaks. In its place this is the structure relaxed with Ge2–O3 held apart, from which DFT falls to the bonded side when it's let go.", "force_left_on_that_bond_eV_per_ang": 0.08, "free_energy_at_25_C_kJ_per_mol": {"ωB97M-V": 13.3, "PBE0-D3(BJ)": 20.0, "r²SCAN-D4": 18.8, "LC-ωPBE-D3(BJ)": 16.6, "CCSD(T)": 17.0, "ωB97M-V in C-PCM": 16.8}, "energy_without_thermal_terms_by_ωB97M-V_kJ_per_mol": -35.4, "centre": "Ge2", "centre's_charge": 0.7, "centre's_neighbours": [{"atoms": "Ge2–O3", "group": "OH₂, which leaves", "length_ang": 3.457, "bond_order": 0, "charge": -0.84, "hydrogen_bonds_accepted": 0}, {"atoms": "Ge2–Si1", "group": "SiH₃", "length_ang": 2.395, "bond_order": 0.98, "charge": 0.43, "angle_from_the_leaving_atom": 81}, {"atoms": "Ge2–F4", "group": "F", "length_ang": 1.838, "bond_order": 0.55, "charge": -0.59, "hydrogen_bonds_accepted": 1, "angle_from_the_leaving_atom": 167}, {"atoms": "Ge2–H11", "group": "H", "length_ang": 1.538, "bond_order": 0.95, "charge": -0.08, "angle_from_the_leaving_atom": 87}, {"atoms": "Ge2–H12", "group": "H", "length_ang": 1.533, "bond_order": 0.94, "charge": -0.08, "angle_from_the_leaving_atom": 66}]}, {"point": "the products' complex", "molecules": "GeSiH₅F + 4 H₂O", "free_energy_at_25_C_kJ_per_mol": {"ωB97M-V": 9.1, "PBE0-D3(BJ)": 14.5, "r²SCAN-D4": 12.7, "LC-ωPBE-D3(BJ)": 13.6, "CCSD(T)": 15.8, "ωB97M-V in C-PCM": 6.3}, "energy_without_thermal_terms_by_ωB97M-V_kJ_per_mol": -45.2, "centre": "Ge2", "centre's_charge": 0.7, "centre's_neighbours": [{"atoms": "Ge2–O3", "group": "OH₂, which leaves", "length_ang": 2.606, "bond_order": 0.14, "charge": -0.73, "hydrogen_bonds_accepted": 1}, {"atoms": "Ge2–Si1", "group": "SiH₃", "length_ang": 2.39, "bond_order": 0.97, "charge": 0.43}, {"atoms": "Ge2–F4", "group": "F", "length_ang": 1.854, "bond_order": 0.52, "charge": -0.65, "hydrogen_bonds_accepted": 0}, {"atoms": "Ge2–H11", "group": "H", "length_ang": 1.535, "bond_order": 0.94, "charge": -0.1}, {"atoms": "Ge2–H12", "group": "H", "length_ang": 1.535, "bond_order": 0.94, "charge": -0.1}]}], "barrier": {"at_25_C_kJ_per_mol": {"ωB97M-V": 61.6, "PBE0-D3(BJ)": 58.7, "r²SCAN-D4": 48.7, "LC-ωPBE-D3(BJ)": 59.9, "CCSD(T)": 81.9, "ωB97M-V in C-PCM": 67.7}, "range_over_the_methods_kJ_per_mol": 33.2, "that_range_as_percent_of_ωB97M-V's_barrier": 54, "by_ωB97M-V_it_runs": "from the separate reactants to saddle 1", "its_parts_by_ωB97M-V_kJ_per_mol": {"energy_in_a_vacuum": 44.4, "the_continuum": -33.3, "zero_point_energy": 1.2, "thermal_enthalpy": -2.1, "minus_T_times_entropy": 51.4}, "the_same_rise_by_the_structures'_B3LYP-D4_kJ_per_mol": 58.5}, "rates": [{"celsius": 25, "barrier_by_ωB97M-V_kJ_per_mol": 61.6, "log10_of_the_rate_per_second_with_1_mol_per_L_of_etchant": {"ωB97M-V": 2.0, "PBE0-D3(BJ)": 2.5, "r²SCAN-D4": 4.3, "LC-ωPBE-D3(BJ)": 2.3, "CCSD(T)": -1.6, "ωB97M-V in C-PCM": 0.9}, "log10_of_the_dilute_rate_constant_from_the_separate_reactants_by_ωB97M-V_L_per_mol_s": 2.0}, {"celsius": 80, "barrier_by_ωB97M-V_kJ_per_mol": 71.5, "log10_of_the_rate_per_second_with_1_mol_per_L_of_etchant": {"ωB97M-V": 2.3, "PBE0-D3(BJ)": 2.7, "r²SCAN-D4": 4.2, "LC-ωPBE-D3(BJ)": 2.6, "CCSD(T)": -0.7, "ωB97M-V in C-PCM": 1.4}}], "net_reaction": {"about": "That bond's reaction with the neutral reagent, between separate molecules in the continuum with no explicit water, each at 1 mol/L but for water, which is pure. Against eight measured equilibria, ωB97M-V's net reactions are 28 kJ/mol (109%) too favourable for the four in which HF replaces a borate's OH, and 6 (47%) off on average for the rest. Against the NBS tables (Wagman et al., J. Phys. Chem. Ref. Data 11, Suppl. 2, 1982), ωB97M-V in SMD hydrates a lone HF 14 kJ/mol (43%) too weakly, and a water 4 kJ/mol (16%) too strongly, which by itself makes the side with HF too high.", "smiles": "F + [OH][GeH2][SiH3] >> O + [F][GeH2][SiH3]", "free_energy_at_25_C_kJ_per_mol": {"ωB97M-V": -31.4, "PBE0-D3(BJ)": -29.1, "r²SCAN-D4": -32.0, "LC-ωPBE-D3(BJ)": -30.8, "CCSD(T)": -27.0, "ωB97M-V in C-PCM": -28.4}, "energy_without_thermal_terms_by_ωB97M-V_kJ_per_mol": -41.1}, "other_saddles_or_held_points": {"about": "These are the structures' own B3LYP-D4 energies, with no thermal terms, above the reactants' complex. None is on the paths above.", "list": [{"between": ["the reactants' complex", "the products' complex"], "is_a_saddle": true, "energy_kJ_per_mol": 61.6, "changing_bonds_ang": ["Ge–O 2.13", "Ge–F 1.98", "F–H 2.20"]}]}, "starts_in_the_search": 9859, "series": ["Ge–OH, with H or SiH₃ on the centre, in which what changes is the number of SiH₃ groups on the centre", "GeH₂(SiH₃)–OH with each etchant"], "structures_ang": {"the separate cluster": ["O 0.934 -1.454 -1.025", "Ge 0.444 0.295 -0.756", "Si -0.856 0.219 1.249", "H 1.469 -1.551 -1.828", "H -0.347 0.748 -2.002", "H 1.740 1.126 -0.638", "H -2.026 -0.675 1.054", "H -1.332 1.587 1.578", "H -0.026 -0.295 2.367"], "the reactants' complex": ["Si 1.471 1.604 -0.904", "Ge 0.711 -0.175 -2.317", "O -0.447 -1.244 -1.335", "F 0.467 -2.591 0.393", "O -1.206 0.972 2.066", "O 0.886 -0.770 2.369", "O -2.385 0.223 -0.261", "H 2.383 2.481 -1.682", "H 0.308 2.393 -0.431", "H 2.199 1.040 0.259", "H 1.796 -1.180 -2.732", "H -0.117 0.284 -3.531", "H -1.209 -0.719 -0.946", "H 0.063 -1.993 -0.386", "H -0.450 0.346 2.205", "H -1.761 0.877 2.855", "H 0.785 -1.451 1.667", "H 1.708 -0.306 2.147", "H -3.185 -0.286 -0.058", "H -2.015 0.495 0.621"], "saddle 1": ["Si -0.339 0.322 2.004", "Ge 0.933 -1.191 0.667", "O 2.466 -0.030 0.250", "F -0.907 -2.350 0.836", "O -1.031 1.046 -1.739", "O -2.166 -1.154 -1.052", "O 1.311 1.576 -1.371", "H 0.428 1.563 2.304", "H -0.689 -0.324 3.297", "H -1.598 0.714 1.322", "H 0.707 -1.410 -0.832", "H 1.680 -2.324 1.392", "H 2.838 0.402 1.034", "H -2.206 -1.754 -1.812", "H -1.565 1.733 -1.306", "H 0.079 1.252 -1.516", "H -1.708 -1.673 -0.320", "H -1.412 0.138 -1.434", "H 1.821 0.981 -0.697", "H 1.358 2.483 -1.030"], "intermediate 1": ["Si -1.062 1.613 -0.562", "Ge -0.731 -0.627 -1.324", "O -2.310 -1.151 0.451", "F 0.555 -0.247 -2.672", "O 1.709 0.339 1.417", "O 2.753 0.261 -1.151", "O -0.511 -0.923 2.458", "H -2.273 2.162 -1.224", "H -1.253 1.659 0.906", "H 0.110 2.443 -0.938", "H 0.146 -1.619 -0.556", "H -1.789 -1.263 -2.234", "H 1.686 1.279 1.651", "H -1.717 -1.143 1.251", "H 2.046 0.316 0.488", "H 2.032 0.113 -1.801", "H -2.610 -2.068 0.361", "H 3.126 1.124 -1.384", "H -0.191 -1.764 2.818", "H 0.283 -0.503 2.044"], "held point 1": ["Si 1.433 0.716 1.233", "Ge 1.075 -1.431 0.233", "O 2.077 0.299 -2.587", "F 0.179 -2.345 1.552", "O -2.351 0.218 -0.536", "O -0.285 1.508 -1.793", "O -2.174 -0.937 1.970", "H 2.329 1.527 0.378", "H 2.074 0.487 2.553", "H 0.136 1.405 1.425", "H 2.326 -2.302 0.032", "H 0.094 -1.546 -0.939", "H 1.224 0.694 -2.290", "H -1.982 -0.286 2.663", "H -3.157 0.754 -0.522", "H -1.002 1.056 -1.284", "H 1.823 -0.518 -3.040", "H -0.164 2.366 -1.359", "H -2.278 -0.160 0.375", "H -1.378 -1.505 1.936"], "the products' complex": ["Si -1.610 -0.892 -1.073", "Ge -0.232 0.320 -2.603", "O 0.734 1.159 -0.333", "F -0.911 -0.218 -4.243", "O 2.176 -0.852 0.750", "O 0.419 -0.957 2.853", "O -0.721 1.404 2.012", "H -2.474 -1.837 -1.825", "H -0.764 -1.653 -0.123", "H -2.468 0.055 -0.319", "H -0.446 1.834 -2.734", "H 1.227 -0.122 -2.784", "H 1.361 0.469 0.017", "H 1.283 1.933 -0.534", "H 3.051 -0.620 1.095", "H 1.602 -0.963 1.550", "H -0.085 -0.142 2.611", "H -0.212 -1.685 2.746", "H -0.265 1.412 1.137", "H -1.666 1.355 1.802"]}, "run_times": ["search by a learned potential (OrbMol-v2) plus a model of solvation, 2 runs (11 to 20 atoms): 238 to 983 s each on 16 vCPUs (AMD EPYC, Intel Xeon).", "convergence of saddles, with the descents to their ends, by B3LYP-D4 in C-PCM water, in PySCF, 5 runs (20 atoms): 200 to 693 s each on 8 vCPUs (AMD EPYC, Intel Xeon).", "relaxation of the lowest candidates by B3LYP-D4 in C-PCM water, in PySCF, 3 runs (20 atoms): 210 to 281 s each on 8 vCPUs (AMD EPYC).", "vibrations by B3LYP-D4 in C-PCM water, in PySCF, 5 runs (20 atoms): 305 to 433 s each on 16 vCPUs (AMD EPYC, Intel Xeon).", "def2-TZVPD single points in PySCF, in four functionals in SMD water, and in ωB97M-V also in C-PCM and a vacuum, 13 runs (2 to 20 atoms): 11 to 350 s each on 4 vCPUs (AMD EPYC, Intel Xeon).", "search by a learned potential (OrbMol-v2) plus a model of solvation, 4 runs (2 to 9 atoms): 10 to 30 s each on 4 vCPUs (AMD EPYC).", "relaxation of the lowest candidates by B3LYP-D4 in C-PCM water, in PySCF, 5 runs (2 to 11 atoms): 12 to 117 s each on 4 vCPUs (AMD EPYC).", "vibrations by B3LYP-D4 in C-PCM water, in PySCF, 5 runs (2 to 11 atoms): 7 to 113 s each on 4 vCPUs (AMD EPYC, Intel Xeon)."]}